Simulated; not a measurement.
{"formula": "Sr6Nb7O21", "space_group": "R-3", "property": "electric field gradients and quadrupole couplings", "method": {"name": "r²SCAN", "program": "dft", "known_error": "In our tests on 74 crystals, 83 quadrupole couplings of various elements lay typically 10% from the measured ones, and within 25% four times in five, though small ones can be far off."}, "notes": ["The gradients are for atoms at rest. Vzz is the tensor's principal value of largest size. A coupling is the size of eQVzz/h, for the isotope's tabulated quadrupole moment Q (Stone, IAEA, INDC(NDS)-0833, 2021). A site's number counts its element's sites in the structure's order."], "caution": "Some of these results are doubtful; see the notes after them.", "structure": {"cell": {"a": 15.024, "c": 6.953}, "sites": [["Sr", "18f", 0.0463, 0.2347, 0.1708], ["Nb", "3a", 0, 0, 0], ["Nb", "18f", 0.0471, 0.2364, 0.6667], ["O", "9d", 0.5, 0, 0.5], ["O", "18f", 0.0255, 0.1224, 0.8411], ["O", "18f", 0.0247, 0.6205, 0.8292], ["O", "18f", 0.0745, 0.8533, 0.4977]], "relaxed_in": "r²SCAN", "starting_structure": "a calculated one from the Materials Project"}, "values": {"sites": {"Sr": {"Vzz_1e21_V_per_m2": -0.84, "asymmetry": 0.68, "isotope": "87Sr", "quadrupole_coupling_size_MHz": 6.23, "highest_NQR_line_MHz": 0.999}, "Nb1": {"Vzz_1e21_V_per_m2": 4.1, "asymmetry": 0.0, "Vzz_axis": "along c", "isotope": "93Nb", "quadrupole_coupling_size_MHz": 31.7, "highest_NQR_line_MHz": 5.29}, "Nb2": {"Vzz_1e21_V_per_m2": 2.4, "asymmetry": 0.3, "Vzz_axis": "at 63° to its shortest bond (to O)", "isotope": "93Nb", "quadrupole_coupling_size_MHz": 18.6, "highest_NQR_line_MHz": 3.08}, "O1": {"Vzz_1e21_V_per_m2": -0.4, "asymmetry": 0.99, "isotope": "17O", "quadrupole_coupling_size_MHz": 0.245, "highest_NQR_line_MHz": 0.065}, "O2": {"Vzz_1e21_V_per_m2": -0.85, "asymmetry": 0.84, "isotope": "17O", "quadrupole_coupling_size_MHz": 0.524, "highest_NQR_line_MHz": 0.142}, "O3": {"Vzz_1e21_V_per_m2": 0.25, "asymmetry": 0.19, "isotope": "17O", "quadrupole_coupling_size_MHz": 0.157, "highest_NQR_line_MHz": 0.047}, "O4": {"Vzz_1e21_V_per_m2": -0.97, "asymmetry": 0.99, "isotope": "17O", "quadrupole_coupling_size_MHz": 0.599, "highest_NQR_line_MHz": 0.159}}}, "ground_state": {"method": "r²SCAN", "program": "dft", "energy_above_hull_meV_per_atom": 4, "magnetic_order": "none"}, "notes_on_the_results": {"notes": ["By Löwdin's projections, Nb1's d orbitals hold 3.28 electrons, and dxy + dx²−y² − (dxz + dyz)/2 − dz² is +0.08, with z along the axis of Vzz; Nb2's d orbitals hold 3.29 electrons, and dxy + dx²−y² − (dxz + dyz)/2 − dz² is +0.04, with z along the axis of Vzz. These counts move charge from anions to cations, so they compare only between sites with like neighbours, and to about 0.03 electron. A positive imbalance makes Vzz more positive, but uneven p orbitals, which aren't counted, often outweigh it.", "At Sr, O1, O2, O3 and O4, a coarser mesh of k-points may change the gradient by up to a quarter, or by 0.04 × 10²¹ V/m² where it is small.", "Where the asymmetry is near 1, Vzz's sign and axis say little.", "The remaining notes are on the crystal's structure and ground state.", "The ground state's Fermi level lies about 0.9 eV above a gap of about 2.7 eV, with 5 electrons between them for every 34 atoms."]}, "run_times": {"this_property": ["r²SCAN single point with electric field gradients, 2 runs (34 atoms): 12 s (135 k-points) and 27 s (256 k-points) on 16 vCPUs (AMD EPYC).", "r²SCAN single point (34 atoms, 250 k-points): 35 s on 16 vCPUs (AMD EPYC).", "Together these used 20 vCPU-minutes."]}}